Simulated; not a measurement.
{"formula": "Ca6Se5S", "space_group": "C2/m", "property": "spin–orbit splittings at the band edges", "method": {"name": "r²SCAN with spin–orbit coupling", "program": "dft", "known_error": "In our tests on 11 semiconductors with no atom heavier than tellurium, r²SCAN's split-off energies were typically 5% under the measured ones (in Carrier and Wei, arXiv:cond-mat/0403409), while its gaps are usually too narrow, and its spin splittings have had only one test against measurement (Sakano et al., arXiv:1205.3005)."}, "notes": ["The bands, and so the gap, were made self-consistent with spin–orbit coupling, with no atom moved.", "The crystal has an inversion, which with time reversal keeps every level twofold, so no band's spins are split.", "Coordinates of k are in the reciprocal axes of the conventional cell.", "The remaining notes are on the crystal's structure and ground state.", "The gap in r²SCAN+rVV10 is typically 20 to 30% too narrow, by our tests."], "values": {"r²SCAN_gap_without_the_coupling_eV": 2.51, "r²SCAN_gap_with_the_coupling_eV": 2.39, "valence_top_at": "Γ", "conduction_bottom_at": "zone-boundary point k = (0.5, 0.5, −0.5)", "valence_split_off_energy_eV": 0.36, "valence_spin_splitting_meV": 0, "valence_spin_splitting_coefficient_α_eV_Å": 0, "conduction_spin_splitting_meV": 0, "conduction_spin_splitting_coefficient_α_eV_Å": 0}, "structure": {"cell": {"a": 7.19, "b": 12.452, "c": 7.188, "beta": 109.48}, "sites": [["Ca", "4i", 0.2551, 0, 0.7468], ["Ca", "8j", 0.246, 0.3364, 0.7471], ["Se", "2a", 0, 0, 0], ["Se", "4g", 0, 0.3324, 0], ["Se", "4h", 0, 0.1667, 0.5], ["S", "2d", 0, 0.5, 0.5]], "relaxed_in": "r²SCAN+rVV10", "starting_structure": "a calculated one from the Alexandria database"}, "ground_state": {"method": "r²SCAN+rVV10", "program": "dft", "energy_above_hull_meV_per_atom": 5, "magnetic_order": "none"}, "notes_on_the_results": {"notes": ["Without the coupling, the valence edge at Γ has three levels within 6.4 meV. With it, the second pair of levels there lies 3.6 meV lower than the first, and the third 365 meV lower. That fits one threefold level which the crystal field has split, with a split-off energy of 363 meV, though the levels' orbitals weren't examined.", "Without the coupling, the conduction edge isn't a threefold level that lies clear of the other bands, so it gets no split-off energy."]}, "run_times": {"this_property": ["r²SCAN single point, 2 runs (12 atoms): 11 s (36 k-points) and 24 s (135 k-points) on 4 vCPUs (AMD EPYC).", "r²SCAN single point with band energies (12 atoms, 36 k-points, bands at 84 k-points): 16 s on 16 vCPUs (AMD EPYC).", "r²SCAN single point with band energies, 2 runs (12 atoms, 36 k-points): 19 s (bands at 23 k-points) and 24 s (bands at 34 k-points) on 4 vCPUs (AMD EPYC).", "r²SCAN+SOC single point with band energies (12 atoms, 36 k-points, with a search for the band edges over many further k-points): 23 s on 16 vCPUs (AMD EPYC).", "Together these used 16 vCPU-minutes."]}}